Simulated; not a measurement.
{"formula": "Np2H4S", "space_group": "R-3m", "property": "electric field gradients and quadrupole couplings", "method": {"name": "r²SCAN", "program": "dft", "known_error": "In our tests on 74 crystals, none a known magnet or with a U, 83 quadrupole couplings lay typically 10% from the measured ones, but small ones can be far off, and in four salts with nearly degenerate d orbitals Fe's Mössbauer splittings were mostly 1.6 to 3 times too large."}, "notes": ["The gradients are for atoms at rest. Vzz is the tensor's principal value of largest size. A coupling is the size of eQVzz/h, for the isotope's tabulated quadrupole moment Q (Stone, IAEA, INDC(NDS)-0833, 2021). A site's number counts its element's sites in the structure's order.", "Spin–orbit coupling is left out, which can move the gradients at and beside Np. In our tests it moved some heavy elements' by next to nothing, and Bi's in Bi₂Se₃ by over half.", "The gradients are those of the magnetic state, whose order, uneven filling of the orbitals or slight distortion can give a site a gradient or an asymmetry that the structure's symmetry forbids. Where it makes a site's atoms differ, the largest is given. An NQR line leaves out the hyperfine field of that order, which would split it.", "Our tests had no ²H.", "The remaining notes are on the crystal's structure and ground state.", "A partly filled 5f shell has several states in r²SCAN, and a calculation can end in one that is up to 0.1 eV per atom above the lowest, with another gap and another ranking of the magnetic orders.", "The ground state's moments on neptunium are the spins alone, without the orbital moments that spin–orbit coupling brings. The real moments on neptunium, and their order, may be quite different, or they may vanish.", "r²SCAN puts the filled 5f levels of neptunium too high and the empty ones too low, so the real gap may be much wider than r²SCAN's.", "r²SCAN can choose the wrong magnetic order, or give one to a crystal that really has none."], "caution": "The crystal's structure or ground state is in some doubt; see the notes after the results.", "values": {"sites": {"Np": {"Vzz_1e21_V_per_m2": null}, "H1": {"Vzz_1e21_V_per_m2": 0.184, "asymmetry": 0.09, "isotope": "2H", "quadrupole_coupling_size_MHz": 0.013, "highest_NQR_line_MHz": 0.01}, "H2": {"Vzz_1e21_V_per_m2": -0.55, "asymmetry": 0.08, "isotope": "2H", "quadrupole_coupling_size_MHz": 0.038, "highest_NQR_line_MHz": 0.029}, "S": {"Vzz_1e21_V_per_m2": 0.63, "asymmetry": 0.69, "Vzz_axis": "at 15° to the line to its nearest atom, an H", "isotope": "33S", "quadrupole_coupling_size_MHz": 1.06, "highest_NQR_line_MHz": 0.573}}}, "structure": {"cell": {"a": 3.834, "c": 21.261}, "sites": [["Np", "6c", 0, 0, 0.2445], ["H", "6c", 0, 0, 0.1359], ["H", "6c", 0, 0, 0.4331], ["S", "3a", 0, 0, 0]], "relaxed_in": "r²SCAN", "starting_structure": "a calculated one from the Alexandria database"}, "ground_state": {"method": "r²SCAN", "program": "dft", "energy_above_hull_meV_per_atom": 47, "magnetic_order": "antiferromagnetic"}, "notes_on_the_results": {"notes": ["In 10²¹ V/m², Vzz comes out as +14.5 (asymmetry 0.64) at Np. That isn't given as a value, since the f shell may be partly filled, and this calculation can't be relied on for which of its orbitals are filled.", "By Löwdin's projections, S's p orbital along the axis of Vzz holds 1.49 electrons, and the two across it 1.53 each on average. These counts move charge from anions to cations, so they compare only between sites with like neighbours, and to about 0.03 electron. In our tests an imbalance of under 0.2 electron followed the gradient poorly.", "The remaining notes are on the crystal's structure and ground state.", "A distortion to a lower symmetry shifts atoms by up to 0.01 Å, which is averaged out in the structure that is given."]}, "run_times": {"this_property": ["r²SCAN single point with electric field gradients (14 atoms, 256 k-points, spin-polarised): 2.2 min on 16 vCPUs (Intel Xeon).", "r²SCAN single point (14 atoms, 256 k-points, spin-polarised): 2.6 min on 16 vCPUs (Intel Xeon).", "Together these used 76 vCPU-minutes."]}}